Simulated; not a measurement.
{"formula": "Sn3SeS2", "space_group": "Immm", "property": "optical response and colour of a metal", "method": {"name": "r²SCAN+rVV10", "program": "dft", "known_error": "In our tests on 21 metals, its reflectance near 633 nm missed the measured one by 4 percentage points in the median, but by 19 to 28 in copper, TiN and AuAl₂, and in an earlier test by 38 in VN."}, "notes": ["The spectrum is that of independent particles, without local fields or spin–orbit coupling. The free electrons' damping isn't calculated, but taken as 0.1 eV. The transitions between bands are smeared by 0.1 eV, and their lifetimes, which would smooth peaks and dips, are left out.", "A reflectance is a flat surface's at normal incidence, and the colour is that of its mirror reflection in daylight. They and ε are means over polarisations. The film is free-standing and has that mean ε, and the sunlight is AM1.5G. The sphere is far smaller than the wavelength, and a value for a range is a mean over photon energy.", "The remaining notes are on the crystal's structure and ground state.", "The ground state's two gaps alone don't show whether spin–orbit coupling has inverted the bands."], "caution": "Some of these results are doubtful; see the notes after them.", "structure": {"cell": {"a": 4.134, "b": 5.857, "c": 12.405}, "sites": [["Sn", "2a", 0, 0, 0], ["Sn", "4i", 0, 0, 0.3271], ["Se", "2d", 0.5, 0, 0.5], ["S", "4j", 0.5, 0, 0.1649]], "relaxed_in": "r²SCAN+rVV10", "starting_structure": "a calculated one from the Alexandria database"}, "values": {"unscreened_plasma_energy_of_free_electrons_eV": null, "polarisation_of_plasmon_and_onset": "none, as they are those of the mean ε", "lowest_plasmon_eV": null, "interband_onset_eV": null, "reflectance_percent": {"450 nm": 63, "550 nm": 58, "633 nm": 56, "650 nm": 56}, "permittivity_at_633_nm": {"ε1": 19, "ε2": 32}, "interband_ε2": {"0.5 eV": 20, "0.75 eV": 16, "1 eV": 17, "1.25 eV": 21, "1.5 eV": 23, "2 eV": 33, "3 eV": 21, "5 eV": 5.7}, "colour_CIELAB": {"L*": 81, "a*": 1, "b*": -4, "C*": 4}, "sunlight_absorbed_by_an_opaque_piece_percent": 45, "daylight_through_a_10_nm_film_percent": 12, "width_of_hyperbolic_range_eV": 0.0, "absorption_of_a_small_sphere_in_water_um2_per_um3": {"400 to 700 nm": 8.2, "700 to 1350 nm": 2.4}, "mean_interband_ε2_from_800_to_2500_nm": 19}, "ground_state": {"method": "r²SCAN+rVV10", "program": "dft", "energy_above_hull_meV_per_atom": 80, "magnetic_order": "none"}, "notes_on_the_results": {"notes": ["In this method it is a semimetal, whose few free carriers depend on how the Fermi level is smeared. Their plasma energy comes out about 0.5 eV (0.5 along a, 0.6 along b and 0.5 along c), which is too rough to count as a value, and the plasmon gets none either.", "Up to 8 eV, the mean ε₂ of the transitions between bands has local peaks of 34 at 2.1 eV and 5.1 at 7.6 eV. It is already over 1 at 0.3 eV, the lowest energy that is looked at, so no onset is given.", "The absorption of a small sphere of it in water has no strong, clear peak between 0.5 and 5 eV, but rises to 87 μm² per μm³ by 5 eV. The sphere's plasmon needs ε₁ near −3.5 and a small ε₂.", "The remaining notes are on the crystal's structure and ground state.", "The ground state's bands, in r²SCAN+rVV10, touch or overlap only slightly, and that functional can close a real gap."]}, "run_times": {"this_property": ["r²SCAN+rVV10 single point with independent-particle optics (6 atoms, 192 k-points, 96-point k-mesh for the optics, 78 bands, k·p interpolation between the k-points): 41 s on 4 vCPUs (AMD EPYC)."]}}